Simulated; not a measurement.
{"material": "PtGe on 3C-SiC(001)", "family": "contacts to silicon carbide", "design": {"semiconductor": "3C-SiC", "face": "(001)", "contact": "PtGe"}, "name": "PtGe on 3C-SiC(001)", "semiconductor": "3C-SiC", "semiconductor_face": "(001)", "contact": "PtGe", "contact_structure": "MnP type", "contact_space_group": "Pnma", "spin": "none, so any magnetic order is left out", "terminating_element": null, "segregated_element": null, "method": "Periodic cells of alternating semiconductor and contact, each with two interfaces and its own orientation of the contact, which takes the strain. The learned potential PET-MAD chose each cell's endings and arrangement. Our DFT code then relaxed all but the semiconductor's middle in r²SCAN (PAW, 480 eV). A barrier joins r²SCAN's Fermi level to the bulk's HSE06 band edges through the electrostatic potential in that middle, with spin–orbit coupling in the valence edge. It and the interface energy are means of the cell's two interfaces. The interface energy is against the bulk semiconductor and the strained contact, whose strain energy is the learned potential's, at the chemical potentials given, which are in the middle of any range that is left free, and against the pure element for any added atoms. That with no reservoir has each cell at the potentials that favour it least, of those that the two crystals allow. A relaxation has settled once its forces are under 0.12 eV/Å and the next step promises under 0.03 eV, or once they are under 0.35 eV/Å and two steps have gained under 0.03 eV.", "check_against_measurements": {"summary": "This method failed its comparison with measurements on such contacts. Against 8 published barriers of cleanly laid or reacted contacts on bare 6H-SiC, it was 0.39 eV off (root mean square), and 0.18 eV too high on average. Seven more, on oxygen-covered 3C-SiC, were 0.71 eV too low. Over all 15, the difference between two contacts was 0.51 eV off, which is worse than the 0.41 eV of predicting none, and had the right sign in only 12 of 23 pairs that differ by 0.2 eV or more. Most compounds, and interface energies, are unchecked. The calculated gaps are 0.11 to 0.14 eV under the measured ones in Hara's thesis (Kyoto University). So these values are this method's, and aren't known to be a real contact's.", "properties": {}}, "notes": ["every interface is clean and at 0 K; the search lets the outer 3 to 4 Å of each crystal mix, which for a reactive metal can take up most or all of the contact, as that may be only 11 Å thick", "the search is short and can miss the lowest arrangement, and the barriers have no image lowering or band bending", "the k-mesh is shifted to leave out the zone's centre, so states at a band's very edge aren't sampled; a negative barrier means that the Fermi level lies in the band, and its size is rough", "VASP supplied the band edges' small steps from the k-mesh to the true extrema, and the spin–orbit shift"], "electron_barrier_eV": 0.75, "hole_barrier_eV": 1.47, "hse06_band_gap_eV": 2.22, "interface_energy_J_per_m2": 0.83, "interface_energy_with_no_reservoir_J_per_m2": 1.53, "values_are": "means over the cells", "cells_without_a_result": 0, "barrier_standard_error_eV": 0.19, "barrier_standard_error_is": "from the 0.27 eV by which such a contact's cells usually scatter", "chemical_potentials_against_the_elements_eV": {"Si": -0.36, "C": -0.36, "Pt": -0.47, "Ge": -0.47}, "cells": [{"contact_face": "(100)", "contact_strains_percent": [1.2, -3.9], "area_angstrom2": 66.3, "formula": "C70Ge24Pt31Si77", "electron_barrier_eV": 0.74, "hole_barrier_eV": 1.48, "interface_energy_J_per_m2": 0.71, "rough_electron_barriers_at_the_semiconductors_upper_and_lower_faces_from_the_field_in_its_middle_eV": [0.54, 0.93], "k_mesh": [4, 4, 1], "largest_force_eV_per_angstrom": 0.115, "relaxation_settled": true, "thickest_mixed_layer_angstrom": 0.0, "contact_atoms": 55, "contact_atoms_over_3.6_angstrom_from_the_semiconductors": 36, "structure_from_the_learned_potential": {"lattice_angstrom": [[3.079, 6.157, 0.0], [-9.236, 3.079, 0.0], [1.909, 1.874, 37.437]], "species": ["Pt", "Pt", "Pt", "Pt", "Pt", "Pt", "Ge", "Ge", "Ge", "Ge", "Ge", "Ge", "Pt", "Pt", "Pt", "Pt", "Pt", "Pt", "Si", "Si", "Si", "Si", "Si", "Si", "Si", "C", "C", "C", "C", "C", "C", "C", "Si", "Si", "Si", "Si", "Si", "Si", "Si", "C", "C", "C", "C", "C", "C", "C", "Si", "Si", "Si", "Si", "Si", "Si", "Si", "C", "C", "C", "C", "C", "C", "C", "Si", "Si", "Si", "Si", "Si", "Si", "Si", "C", "C", "C", "C", "C", "C", "C", "Si", "Si", "Si", "Si", "Si", "Si", "Si", "C", "C", "C", "C", "C", "C", "C", "Si", "Si", "Si", "Si", "Si", "Si", "Si", "C", "C", "C", "C", "C", "C", "C", "Si", "Si", "Si", "Si", "Si", "Si", "Si", "C", "C", "C", "C", "C", "C", "C", "Si", "Si", "Si", "Si", "Si", "Si", "Si", "C", "C", "C", "C", "C", "C", "C", "Si", "Si", "Si", "Si", "Si", "Si", "Si", "C", "C", "C", "C", "C", "C", "C", "Si", "Si", "Si", "Si", "Si", "Si", "Si", "C", "C", "C", "C", "C", "C", "C", "Si", "Si", "Si", "Si", "Si", "Si", "Si", "Pt", "Pt", "Pt", "Pt", "Pt", "Pt", "Pt", "Ge", "Ge", "Ge", "Ge", "Ge", "Ge", "Pt", "Pt", "Pt", "Pt", "Pt", "Pt", "Ge", "Ge", "Ge", "Ge", "Ge", "Ge", "Pt", "Pt", "Pt", "Pt", "Pt", "Pt", "Ge", "Ge", "Ge", "Ge", "Ge", "Ge"], "cartesian_positions_angstrom": [[-5.185, 4.32, -15.302], [-0.984, 4.556, -15.338], [-3.116, 1.125, -15.209], [-3.018, 7.644, -15.153], [-8.154, 4.572, -15.03], [1.997, 4.261, -15.028], [-3.054, 3.401, -14.321], [-1.052, 0.373, -13.996], [-5.045, 6.529, -14.023], [-1.431, 6.524, -13.285], [-6.626, 3.604, -13.148], [0.744, 3.566, -12.988], [-4.449, 4.585, -12.559], [-1.541, 4.264, -12.574], [-3.471, 7.48, -12.249], [-2.833, 1.781, -12.178], [0.289, 1.341, -12.126], [-6.403, 7.722, -12.084], [-4.63, 1.562, -10.549], [-1.416, 1.539, -10.367], [-4.764, 7.696, -10.328], [-5.042, 4.641, -10.321], [-1.105, 4.598, -10.323], [-7.488, 4.628, -10.262], [1.346, 4.628, -10.254], [-1.524, 6.191, -9.364], [-4.646, 3.06, -9.334], [-1.488, 3.074, -9.26], [-4.664, 6.162, -9.252], [1.554, 6.2, -9.226], [-7.709, 3.053, -9.219], [1.54, 3.084, -9.177], [-3.072, 6.152, -8.246], [-3.082, 3.09, -8.244], [-0.011, 6.204, -8.186], [-6.152, 3.041, -8.173], [0.0, 0.008, -8.136], [0.006, 3.072, -8.123], [-6.164, 6.17, -8.119], [-3.077, 4.62, -7.132], [-3.087, 1.572, -7.098], [-3.071, 7.667, -7.095], [-0.008, 4.648, -7.084], [-6.152, 4.597, -7.076], [-6.159, 7.707, -7.047], [0.0, 1.539, -7.044], [-1.549, 4.628, -6.006], [-4.607, 4.612, -6.005], [-4.618, 1.54, -5.999], [-1.551, 1.55, -5.987], [-4.608, 7.689, -5.987], [1.53, 4.63, -5.98], [-7.689, 4.611, -5.976], [-1.544, 3.091, -4.903], [-1.541, 6.16, -4.903], [-7.697, 6.16, -4.897], [1.533, 6.166, -4.894], [-4.616, 3.078, -4.904], [-4.614, 6.148, -4.902], [-7.691, 3.072, -4.894], [0.0, 0.0, -3.81], [0.0, 3.079, -3.81], [-6.157, 3.079, -3.81], [-6.157, 6.157, -3.81], [0.0, 6.157, -3.81], [-3.079, 3.079, -3.81], [-3.079, 6.157, -3.81], [0.0, 1.539, -2.721], [0.0, 4.618, -2.721], [-6.157, 4.618, -2.721], [-6.157, 7.696, -2.721], [-3.079, 1.539, -2.721], [-3.079, 4.618, -2.721], [-3.079, 7.696, -2.721], [-4.618, 7.696, -1.633], [-7.696, 4.618, -1.633], [-4.618, 1.539, -1.633], [-4.618, 4.618, -1.633], [1.539, 4.618, -1.633], [-1.539, 1.539, -1.633], [-1.539, 4.618, -1.633], [-7.696, 3.079, -0.544], [-7.696, 6.157, -0.544], [-4.618, 3.079, -0.544], [-4.618, 6.157, -0.544], [1.539, 6.157, -0.544], [-1.539, 3.079, -0.544], [-1.539, 6.157, -0.544], [-3.079, 6.157, 0.544], [-6.157, 3.079, 0.544], [0.0, 6.157, 0.544], [-3.079, 3.079, 0.544], [-6.157, 6.157, 0.544], [0.0, 0.0, 0.544], [0.0, 3.079, 0.544], [-3.079, 7.696, 1.633], [-6.157, 4.618, 1.633], [-3.079, 1.539, 1.633], [-3.079, 4.618, 1.633], [-6.157, 7.696, 1.633], [0.0, 1.539, 1.633], [0.0, 4.618, 1.633], [-1.539, 4.618, 2.721], [-4.618, 1.539, 2.721], [1.539, 4.618, 2.721], [-1.539, 1.539, 2.721], [-4.618, 4.618, 2.721], [-4.618, 7.696, 2.721], [-7.696, 4.618, 2.721], [-1.539, 6.157, 3.81], [-4.618, 3.079, 3.81], [1.539, 6.157, 3.81], [-1.539, 3.079, 3.81], [-4.618, 6.157, 3.81], [-7.696, 3.079, 3.81], [1.539, 3.079, 3.81], [0.001, 3.08, 4.898], [0.001, 6.156, 4.897], [-6.158, 6.155, 4.898], [0.0, -0.002, 4.897], [-3.078, 3.077, 4.9], [-3.078, 6.155, 4.898], [-6.157, 3.076, 4.899], [0.003, 1.539, 5.984], [-3.077, 1.534, 5.988], [-3.082, 7.692, 5.99], [-6.163, 7.692, 5.99], [-6.156, 4.616, 5.99], [0.002, 4.62, 5.993], [-3.075, 4.618, 5.994], [-1.533, 1.533, 7.069], [-1.539, 7.686, 7.072], [-4.625, 7.692, 7.074], [-7.697, 4.618, 7.075], [-4.616, 4.613, 7.077], [-1.533, 4.618, 7.083], [1.538, 4.616, 7.086], [-1.527, 3.066, 8.159], [-4.617, 3.064, 8.158], [-7.717, 3.077, 8.16], [-4.616, 6.154, 8.174], [1.542, 6.163, 8.177], [-7.694, 6.151, 8.184], [-1.537, 6.16, 8.188], [-6.175, 3.058, 9.219], [-3.063, 3.055, 9.23], [-6.147, 6.16, 9.265], [-0.003, 3.059, 9.267], [0.013, 6.17, 9.272], [-3.085, 6.151, 9.272], [-0.006, 0.011, 9.278], [-6.165, 4.582, 10.299], [-3.064, 4.57, 10.324], [0.016, 4.611, 10.326], [-3.109, 7.708, 10.348], [-6.14, 7.714, 10.37], [-3.06, 1.566, 10.376], [-0.022, 1.536, 10.414], [-4.627, 4.446, 11.362], [-4.634, 1.612, 11.403], [-1.52, 4.62, 11.407], [-7.669, 4.61, 11.428], [1.557, 4.596, 11.434], [-4.616, 7.755, 11.524], [-1.561, 1.584, 11.592], [-4.626, 5.979, 13.028], [-1.727, 6.232, 13.105], [-7.427, 6.148, 13.172], [1.051, 5.994, 13.188], [-4.75, 3.006, 13.322], [-1.04, 3.329, 13.329], [-7.608, 3.274, 13.351], [-2.97, 4.378, 14.448], [-0.479, 1.17, 14.46], [-4.737, 7.483, 14.935], [0.72, 4.322, 15.199], [-6.384, 4.356, 15.281], [-1.27, 7.381, 15.293], [0.874, 6.586, 16.23], [-1.279, 3.15, 16.268], [-6.469, 6.584, 16.38], [-3.249, 6.164, 16.423], [-4.29, 3.467, 16.38], [-8.485, 3.177, 16.458], [-1.088, 5.342, 17.421], [-6.283, 2.275, 17.487], [0.836, 2.318, 17.5], [-2.674, 2.27, 18.177], [-4.758, 5.318, 18.256], [2.444, 5.313, 18.282], [-2.698, 6.474, 19.29], [-7.765, 3.374, 19.399], [-0.612, 3.429, 19.308], [0.308, 6.188, 19.259], [-4.816, 3.074, 19.358], [-6.872, 6.134, 19.369], [-2.768, 4.231, 20.393], [-4.861, 7.313, 20.469], [-0.667, 1.167, 20.366], [-1.209, 7.326, 21.118], [-6.356, 4.236, 21.27], [0.884, 4.162, 21.196]]}, "structure_relaxed_in_r2scan": {"lattice_angstrom": [[3.079, 6.157, 0.0], [-9.236, 3.079, 0.0], [1.946, 1.826, 37.447]], "species": ["Pt", "Pt", "Pt", "Pt", "Pt", "Pt", "Ge", "Ge", "Ge", "Ge", "Ge", "Ge", "Pt", "Pt", "Pt", "Pt", "Pt", "Pt", "Si", "Si", "Si", "Si", "Si", "Si", "Si", "C", "C", "C", "C", "C", "C", "C", "Si", "Si", "Si", "Si", "Si", "Si", "Si", "C", "C", "C", "C", "C", "C", "C", "Si", "Si", "Si", "Si", "Si", "Si", "Si", "C", "C", "C", "C", "C", "C", "C", "Si", "Si", "Si", "Si", "Si", "Si", "Si", "C", "C", "C", "C", "C", "C", "C", "Si", "Si", "Si", "Si", "Si", "Si", "Si", "C", "C", "C", "C", "C", "C", "C", "Si", "Si", "Si", "Si", "Si", "Si", "Si", "C", "C", "C", "C", "C", "C", "C", "Si", "Si", "Si", "Si", "Si", "Si", "Si", "C", "C", "C", "C", "C", "C", "C", "Si", "Si", "Si", "Si", "Si", "Si", "Si", "C", "C", "C", "C", "C", "C", "C", "Si", "Si", "Si", "Si", "Si", "Si", "Si", "C", "C", "C", "C", "C", "C", "C", "Si", "Si", "Si", "Si", "Si", "Si", "Si", "C", "C", "C", "C", "C", "C", "C", "Si", "Si", "Si", "Si", "Si", "Si", "Si", "Pt", "Pt", "Pt", "Pt", "Pt", "Pt", "Pt", "Ge", "Ge", "Ge", "Ge", "Ge", "Ge", "Pt", "Pt", "Pt", "Pt", "Pt", "Pt", "Ge", "Ge", "Ge", "Ge", "Ge", "Ge", "Pt", "Pt", "Pt", "Pt", "Pt", "Pt", "Ge", "Ge", "Ge", "Ge", "Ge", "Ge"], "cartesian_positions_angstrom": [[-5.276, 4.354, -15.274], [-1.109, 4.59, -15.32], [-3.205, 1.162, -15.172], [-3.096, 7.693, -15.183], [-8.228, 4.613, -15.057], [1.9, 4.32, -14.972], [-3.165, 3.406, -14.219], [-1.101, 0.426, -13.968], [-5.104, 6.611, -14.05], [-1.531, 6.53, -13.284], [-6.685, 3.669, -13.152], [0.663, 3.628, -12.92], [-4.525, 4.687, -12.564], [-1.64, 4.29, -12.533], [-3.502, 7.542, -12.257], [-2.73, 1.582, -12.211], [0.279, 1.364, -12.112], [-6.395, 7.656, -12.085], [-4.616, 1.55, -10.557], [-1.402, 1.526, -10.326], [-4.756, 7.691, -10.311], [-5.017, 4.64, -10.305], [-1.097, 4.596, -10.3], [-7.482, 4.627, -10.242], [1.344, 4.617, -10.228], [-1.522, 6.189, -9.357], [-4.627, 3.052, -9.347], [-1.479, 3.06, -9.253], [-4.658, 6.164, -9.242], [1.571, 6.19, -9.209], [-7.708, 3.046, -9.217], [1.548, 3.075, -9.155], [-3.066, 6.147, -8.239], [-3.073, 3.082, -8.241], [-0.005, 6.202, -8.182], [-6.142, 3.03, -8.177], [0.008, 0.002, -8.124], [0.014, 3.062, -8.113], [-6.158, 6.166, -8.108], [-3.072, 4.615, -7.128], [-3.083, 1.567, -7.091], [-3.065, 7.664, -7.09], [-0.004, 4.642, -7.082], [-6.145, 4.588, -7.077], [-6.154, 7.702, -7.036], [0.008, 1.532, -7.033], [-1.544, 4.624, -6.004], [-4.603, 4.608, -6.004], [-4.614, 1.538, -5.996], [-1.547, 1.546, -5.984], [-4.603, 7.687, -5.984], [1.532, 4.628, -5.977], [-7.682, 4.606, -5.974], [-1.542, 3.087, -4.901], [-1.541, 6.158, -4.901], [-7.695, 6.157, -4.896], [1.533, 6.164, -4.891], [-4.614, 3.076, -4.901], [-4.612, 6.147, -4.901], [-7.688, 3.07, -4.89], [0.0, 0.0, -3.81], [0.0, 3.079, -3.81], [-6.157, 3.079, -3.81], [-6.157, 6.157, -3.81], [0.0, 6.157, -3.81], [-3.079, 3.079, -3.81], [-3.079, 6.157, -3.81], [0.0, 1.539, -2.721], [0.0, 4.618, -2.721], [-6.157, 4.618, -2.721], [-6.157, 7.696, -2.721], [-3.079, 1.539, -2.721], [-3.079, 4.618, -2.721], [-3.079, 7.696, -2.721], [-4.618, 7.696, -1.633], [-7.696, 4.618, -1.633], [-4.618, 1.539, -1.633], [-4.618, 4.618, -1.633], [1.539, 4.618, -1.633], [-1.539, 1.539, -1.633], [-1.539, 4.618, -1.633], [-7.696, 3.079, -0.544], [-7.696, 6.157, -0.544], [-4.618, 3.079, -0.544], [-4.618, 6.157, -0.544], [1.539, 6.157, -0.544], [-1.539, 3.079, -0.544], [-1.539, 6.157, -0.544], [-3.079, 6.157, 0.544], [-6.157, 3.079, 0.544], [0.0, 6.157, 0.544], [-3.079, 3.079, 0.544], [-6.157, 6.157, 0.544], [0.0, 0.0, 0.544], [0.0, 3.079, 0.544], [-3.079, 7.696, 1.633], [-6.157, 4.618, 1.633], [-3.079, 1.539, 1.633], [-3.079, 4.618, 1.633], [-6.157, 7.696, 1.633], [0.0, 1.539, 1.633], [0.0, 4.618, 1.633], [-1.539, 4.618, 2.721], [-4.618, 1.539, 2.721], [1.539, 4.618, 2.721], [-1.539, 1.539, 2.721], [-4.618, 4.618, 2.721], [-4.618, 7.696, 2.721], [-7.696, 4.618, 2.721], [-1.539, 6.157, 3.81], [-4.618, 3.079, 3.81], [1.539, 6.157, 3.81], [-1.539, 3.079, 3.81], [-4.618, 6.157, 3.81], [-7.696, 3.079, 3.81], [1.539, 3.079, 3.81], [0.001, 3.082, 4.897], [0.001, 6.158, 4.897], [-6.157, 6.158, 4.897], [0.001, 0.0, 4.897], [-3.077, 3.08, 4.899], [-3.077, 6.158, 4.898], [-6.156, 3.078, 4.899], [0.004, 1.542, 5.981], [-3.077, 1.538, 5.986], [-3.08, 7.695, 5.992], [-6.16, 7.695, 5.991], [-6.152, 4.62, 5.987], [0.004, 4.623, 5.993], [-3.07, 4.623, 5.993], [-1.533, 1.542, 7.066], [-1.537, 7.694, 7.076], [-4.622, 7.698, 7.078], [-7.694, 4.623, 7.069], [-4.61, 4.62, 7.074], [-1.529, 4.624, 7.086], [1.54, 4.622, 7.087], [-1.524, 3.072, 8.156], [-4.608, 3.078, 8.152], [-7.712, 3.088, 8.154], [-4.61, 6.157, 8.177], [1.545, 6.176, 8.171], [-7.69, 6.152, 8.175], [-1.529, 6.166, 8.193], [-6.165, 3.082, 9.209], [-3.059, 3.065, 9.233], [-6.145, 6.158, 9.262], [0.004, 3.065, 9.261], [0.024, 6.18, 9.28], [-3.078, 6.161, 9.279], [-0.006, 0.025, 9.267], [-6.165, 4.59, 10.316], [-3.059, 4.573, 10.33], [0.037, 4.607, 10.316], [-3.088, 7.743, 10.324], [-6.144, 7.722, 10.339], [-3.054, 1.582, 10.384], [-0.015, 1.548, 10.412], [-4.624, 4.477, 11.388], [-4.634, 1.625, 11.411], [-1.501, 4.633, 11.385], [-7.673, 4.614, 11.452], [1.576, 4.565, 11.425], [-4.612, 7.786, 11.444], [-1.552, 1.593, 11.598], [-4.483, 6.094, 12.963], [-1.616, 6.216, 13.093], [-7.317, 6.132, 13.226], [1.134, 5.96, 13.192], [-4.754, 3.055, 13.359], [-1.008, 3.367, 13.344], [-7.729, 3.2, 13.352], [-2.944, 4.396, 14.425], [-0.505, 1.233, 14.475], [-4.806, 7.431, 14.946], [0.689, 4.312, 15.197], [-6.371, 4.301, 15.149], [-1.316, 7.314, 15.271], [0.86, 6.582, 16.215], [-1.316, 3.158, 16.294], [-6.491, 6.479, 16.376], [-3.317, 6.095, 16.435], [-4.293, 3.394, 16.322], [-8.522, 3.14, 16.457], [-1.122, 5.343, 17.435], [-6.314, 2.255, 17.458], [0.769, 2.286, 17.504], [-2.72, 2.254, 18.178], [-4.819, 5.3, 18.262], [2.385, 5.312, 18.265], [-2.743, 6.472, 19.32], [-7.809, 3.343, 19.451], [-0.649, 3.367, 19.372], [0.255, 6.173, 19.264], [-4.873, 3.065, 19.328], [-6.951, 6.133, 19.339], [-2.806, 4.223, 20.402], [-4.905, 7.286, 20.485], [-0.708, 1.118, 20.437], [-1.271, 7.308, 21.152], [-6.396, 4.233, 21.274], [0.832, 4.154, 21.228]]}}, {"contact_face": "(001)", "contact_strains_percent": [4.7, -1.6], "area_angstrom2": 66.3, "formula": "C77Ge24Pt31Si84", "electron_barrier_eV": 0.76, "hole_barrier_eV": 1.46, "interface_energy_J_per_m2": 0.96, "k_mesh": [4, 4, 1], "largest_force_eV_per_angstrom": 0.221, "relaxation_settled": true, "thickest_mixed_layer_angstrom": 0.0, "contact_atoms": 55, "contact_atoms_over_3.6_angstrom_from_the_semiconductors": 37, "structure_from_the_learned_potential": {"lattice_angstrom": [[3.079, 6.157, 0.0], [-9.236, 3.079, 0.0], [-2.775, 2.105, 40.043]], "species": ["Pt", "Pt", "Pt", "Ge", "Ge", "Ge", "Ge", "Ge", "Ge", "Pt", "Pt", "Pt", "Pt", "Pt", "Pt", "Si", "Si", "Si", "Si", "Si", "Si", "Si", "C", "C", "C", "C", "C", "C", "C", "Si", "Si", "Si", "Si", "Si", "Si", "Si", "C", "C", "C", "C", "C", "C", "C", "Si", "Si", "Si", "Si", "Si", "Si", "Si", "C", "C", "C", "C", "C", "C", "C", "Si", "Si", "Si", "Si", "Si", "Si", "Si", "C", "C", "C", "C", "C", "C", "C", "Si", "Si", "Si", "Si", "Si", "Si", "Si", "C", "C", "C", "C", "C", "C", "C", "Si", "Si", "Si", "Si", "Si", "Si", "Si", "C", "C", "C", "C", "C", "C", "C", "Si", "Si", "Si", "Si", "Si", "Si", "Si", "C", "C", "C", "C", "C", "C", "C", "Si", "Si", "Si", "Si", "Si", "Si", "Si", "C", "C", "C", "C", "C", "C", "C", "Si", "Si", "Si", "Si", "Si", "Si", "Si", "C", "C", "C", "C", "C", "C", "C", "Si", "Si", "Si", "Si", "Si", "Si", "Si", "C", "C", "C", "C", "C", "C", "C", "Si", "Si", "Si", "Si", "Si", "Si", "Si", "C", "C", "C", "C", "C", "C", "C", "Si", "Si", "Si", "Si", "Si", "Si", "Si", "Pt", "Pt", "Pt", "Pt", "Pt", "Pt", "Pt", "Ge", "Ge", "Ge", "Ge", "Ge", "Ge", "Pt", "Pt", "Pt", "Pt", "Pt", "Pt", "Ge", "Ge", "Ge", "Ge", "Ge", "Ge", "Pt", "Pt", "Pt", "Pt", "Pt", "Pt", "Ge", "Ge", "Ge", "Ge", "Ge", "Ge", "Pt", "Pt", "Pt"], "cartesian_positions_angstrom": [[-4.515, 5.376, -17.139], [2.224, 5.452, -17.12], [-2.447, 1.989, -16.975], [-2.253, 4.493, -16.44], [-4.459, 7.794, -16.445], [-0.05, 1.666, -16.311], [-6.262, 4.475, -15.582], [-1.152, 7.519, -15.366], [0.61, 4.55, -15.323], [1.63, 6.586, -14.388], [-4.603, 6.205, -14.277], [-4.314, 3.479, -14.243], [-1.598, 5.445, -14.238], [-7.687, 2.825, -14.193], [1.179, 2.515, -14.211], [-6.259, 6.154, -12.628], [-6.038, 3.089, -12.601], [0.035, 6.179, -12.586], [-0.042, 0.031, -12.531], [-3.09, 6.145, -12.52], [-2.782, 3.126, -12.492], [-0.307, 3.076, -12.479], [-6.151, 4.622, -11.477], [-6.198, 7.688, -11.484], [-3.039, 7.714, -11.475], [-3.074, 1.542, -11.453], [0.008, 4.647, -11.444], [-0.03, 1.528, -11.389], [-3.068, 4.644, -11.378], [-4.622, 7.705, -10.4], [-7.695, 4.616, -10.369], [-4.624, 4.627, -10.354], [-4.602, 1.554, -10.358], [1.53, 4.612, -10.354], [-1.525, 4.654, -10.322], [-1.556, 1.522, -10.319], [-7.698, 3.073, -9.284], [-4.622, 6.176, -9.283], [-7.693, 6.152, -9.268], [-4.622, 3.087, -9.263], [-1.539, 3.087, -9.256], [1.532, 6.142, -9.244], [-1.532, 6.186, -9.244], [-6.161, 3.078, -8.178], [-6.156, 6.163, -8.178], [-3.083, 6.172, -8.175], [-6.154, 9.231, -8.173], [-3.081, 3.088, -8.169], [0.003, 3.076, -8.17], [0.001, 6.161, -8.153], [-6.157, 4.621, -7.088], [-3.083, 4.629, -7.084], [0.003, 1.536, -7.082], [-3.082, 7.704, -7.079], [-6.156, 7.696, -7.08], [-3.077, 1.548, -7.075], [-0.002, 4.615, -7.076], [-4.62, 4.621, -5.992], [-7.694, 4.618, -5.992], [-4.619, 1.544, -5.989], [-1.542, 4.62, -5.99], [-1.537, 1.542, -5.988], [1.54, 4.618, -5.989], [-4.619, 7.698, -5.988], [-1.54, 3.081, -4.9], [-1.54, 6.159, -4.901], [-7.696, 6.157, -4.901], [1.539, 6.158, -4.901], [-4.619, 3.082, -4.901], [-4.619, 6.159, -4.9], [-7.696, 3.08, -4.9], [0.0, 0.0, -3.81], [0.0, 3.079, -3.81], [-6.157, 3.079, -3.81], [-6.157, 6.157, -3.81], [0.0, 6.157, -3.81], [-3.079, 3.079, -3.81], [-3.079, 6.157, -3.81], [0.0, 1.539, -2.721], [0.0, 4.618, -2.721], [-6.157, 4.618, -2.721], [-6.157, 7.696, -2.721], [-3.079, 1.539, -2.721], [-3.079, 4.618, -2.721], [-3.079, 7.696, -2.721], [-4.618, 7.696, -1.633], [-7.696, 4.618, -1.633], [-4.618, 1.539, -1.633], [-4.618, 4.618, -1.633], [1.539, 4.618, -1.633], [-1.539, 1.539, -1.633], [-1.539, 4.618, -1.633], [-7.696, 3.079, -0.544], [-7.696, 6.157, -0.544], [-4.618, 3.079, -0.544], [-4.618, 6.157, -0.544], [1.539, 6.157, -0.544], [-1.539, 3.079, -0.544], [-1.539, 6.157, -0.544], [-3.079, 6.157, 0.544], [-6.157, 3.079, 0.544], [0.0, 6.157, 0.544], [-3.079, 3.079, 0.544], [-6.157, 6.157, 0.544], [0.0, 0.0, 0.544], [0.0, 3.079, 0.544], [-3.079, 7.696, 1.633], [-6.157, 4.618, 1.633], [-3.079, 1.539, 1.633], [-3.079, 4.618, 1.633], [-6.157, 7.696, 1.633], [0.0, 1.539, 1.633], [0.0, 4.618, 1.633], [-1.539, 4.618, 2.721], [-4.618, 1.539, 2.721], [1.539, 4.618, 2.721], [-1.539, 1.539, 2.721], [-4.618, 4.618, 2.721], [-4.618, 7.696, 2.721], [-7.696, 4.618, 2.721], [-1.539, 6.157, 3.81], [-4.618, 3.079, 3.81], [1.539, 6.157, 3.81], [-1.539, 3.079, 3.81], [-4.618, 6.157, 3.81], [-7.696, 3.079, 3.81], [1.539, 3.079, 3.81], [-0.001, 3.078, 4.897], [-0.0, 6.153, 4.898], [-6.156, 6.155, 4.898], [-0.0, -0.002, 4.899], [-3.078, 3.076, 4.897], [-3.077, 6.155, 4.897], [-6.156, 3.077, 4.898], [-3.082, 1.535, 5.986], [-0.001, 1.54, 5.988], [-3.074, 4.616, 5.989], [-6.154, 4.616, 5.99], [-3.077, 7.693, 5.989], [-6.159, 7.693, 5.994], [-0.003, 4.614, 5.992], [-1.544, 1.538, 7.072], [-4.61, 4.613, 7.076], [-7.695, 4.619, 7.074], [-4.615, 7.692, 7.077], [-1.538, 7.689, 7.079], [1.534, 4.612, 7.082], [-1.54, 4.614, 7.087], [1.529, 6.16, 8.163], [-7.693, 3.082, 8.16], [-4.602, 3.072, 8.166], [-4.613, 6.15, 8.172], [-1.546, 3.068, 8.174], [-1.542, 6.155, 8.185], [1.539, 3.071, 8.183], [-6.142, 3.083, 9.233], [-0.007, 0.004, 9.233], [0.002, 6.165, 9.272], [-3.085, 6.14, 9.274], [-6.144, 6.153, 9.263], [-0.013, 3.061, 9.263], [-3.074, 3.061, 9.283], [-3.08, 7.712, 10.312], [-6.152, 7.719, 10.324], [-0.014, 4.611, 10.325], [-6.125, 4.606, 10.343], [-0.017, 1.509, 10.35], [-3.088, 4.589, 10.381], [-3.064, 1.536, 10.409], [-4.605, 7.799, 11.41], [1.535, 4.59, 11.393], [-7.684, 4.589, 11.384], [-1.57, 7.699, 11.444], [-1.538, 4.602, 11.467], [-4.617, 4.549, 11.525], [-1.51, 1.476, 11.563], [-4.6, 6.283, 13.129], [-1.807, 6.152, 13.165], [-7.542, 6.073, 13.149], [-1.073, 3.141, 13.197], [-7.697, 3.184, 13.242], [1.04, 5.921, 13.294], [-4.825, 2.913, 13.369], [-6.286, 7.826, 14.422], [-2.769, 1.932, 14.42], [-4.459, 4.776, 15.04], [-0.088, 5.281, 15.467], [-7.89, 5.142, 15.444], [-5.66, 2.148, 15.622], [-2.516, 5.777, 16.162], [-0.977, 2.973, 16.131], [-8.102, 2.728, 16.258], [1.818, 4.264, 16.959], [-3.387, 1.349, 16.894], [-5.922, 4.466, 16.986], [-4.832, 6.654, 17.468], [-0.903, 0.698, 17.448], [-2.885, 3.762, 17.648], [0.08, 3.434, 18.506], [-1.872, 6.465, 18.575], [-7.333, 3.351, 18.664], [-6.589, 5.883, 19.381], [0.707, 5.91, 19.294], [-4.621, 2.844, 19.191], [0.005, 1.344, 19.888], [-1.777, 4.36, 19.932], [-4.008, 7.316, 19.81], [-6.507, 8.073, 20.583], [-2.656, 1.92, 20.548], [-4.607, 4.876, 20.609], [-7.61, 5.331, 21.648], [-0.235, 5.339, 21.713], [-5.634, 2.141, 21.56], [-8.003, 2.99, 22.346], [-0.987, 2.809, 22.22], [-2.968, 5.862, 22.188]]}, "structure_relaxed_in_r2scan": {"lattice_angstrom": [[3.079, 6.157, 0.0], [-9.236, 3.079, 0.0], [-2.945, 2.204, 40.09]], "species": ["Pt", "Pt", "Pt", "Ge", "Ge", "Ge", "Ge", "Ge", "Ge", "Pt", "Pt", "Pt", "Pt", "Pt", "Pt", "Si", "Si", "Si", "Si", "Si", "Si", "Si", "C", "C", "C", "C", "C", "C", "C", "Si", "Si", "Si", "Si", "Si", "Si", "Si", "C", "C", "C", "C", "C", "C", "C", "Si", "Si", "Si", "Si", "Si", "Si", "Si", "C", "C", "C", "C", "C", "C", "C", "Si", "Si", "Si", "Si", "Si", "Si", "Si", "C", "C", "C", "C", "C", "C", "C", "Si", "Si", "Si", "Si", "Si", "Si", "Si", "C", "C", "C", "C", "C", "C", "C", "Si", "Si", "Si", "Si", "Si", "Si", "Si", "C", "C", "C", "C", "C", "C", "C", "Si", "Si", "Si", "Si", "Si", "Si", "Si", "C", "C", "C", "C", "C", "C", "C", "Si", "Si", "Si", "Si", "Si", "Si", "Si", "C", "C", "C", "C", "C", "C", "C", "Si", "Si", "Si", "Si", "Si", "Si", "Si", "C", "C", "C", "C", "C", "C", "C", "Si", "Si", "Si", "Si", "Si", "Si", "Si", "C", "C", "C", "C", "C", "C", "C", "Si", "Si", "Si", "Si", "Si", "Si", "Si", "C", "C", "C", "C", "C", "C", "C", "Si", "Si", "Si", "Si", "Si", "Si", "Si", "Pt", "Pt", "Pt", "Pt", "Pt", "Pt", "Pt", "Ge", "Ge", "Ge", "Ge", "Ge", "Ge", "Pt", "Pt", "Pt", "Pt", "Pt", "Pt", "Ge", "Ge", "Ge", "Ge", "Ge", "Ge", "Pt", "Pt", "Pt", "Pt", "Pt", "Pt", "Ge", "Ge", "Ge", "Ge", "Ge", "Ge", "Pt", "Pt", "Pt"], "cartesian_positions_angstrom": [[-4.452, 5.29, -17.068], [2.388, 5.302, -17.063], [-2.455, 2.053, -17.042], [-2.075, 4.525, -16.428], [-4.184, 7.761, -16.386], [-0.058, 1.603, -16.255], [-6.262, 4.467, -15.572], [-0.796, 7.553, -15.17], [0.672, 4.516, -15.336], [1.626, 6.588, -14.418], [-4.636, 6.183, -14.304], [-4.322, 3.505, -14.181], [-1.557, 5.503, -14.214], [-7.677, 2.81, -14.206], [1.163, 2.508, -14.185], [-6.261, 6.139, -12.62], [-6.074, 3.085, -12.584], [0.049, 6.169, -12.545], [-0.05, 0.033, -12.527], [-3.106, 6.141, -12.538], [-2.772, 3.117, -12.455], [-0.313, 3.061, -12.449], [-6.158, 4.615, -11.465], [-6.208, 7.684, -11.49], [-3.044, 7.706, -11.484], [-3.078, 1.532, -11.435], [0.004, 4.637, -11.424], [-0.037, 1.51, -11.371], [-3.076, 4.653, -11.376], [-4.63, 7.699, -10.401], [-7.703, 4.609, -10.357], [-4.628, 4.624, -10.349], [-4.61, 1.549, -10.352], [1.528, 4.606, -10.345], [-1.536, 4.661, -10.316], [-1.558, 1.512, -10.303], [-7.702, 3.065, -9.278], [-4.625, 6.174, -9.278], [-7.696, 6.147, -9.261], [-4.626, 3.084, -9.26], [-1.544, 3.086, -9.255], [1.527, 6.135, -9.231], [-1.537, 6.185, -9.234], [-6.164, 3.074, -8.177], [-6.158, 6.162, -8.174], [-3.088, 6.171, -8.17], [-6.158, 9.226, -8.168], [-3.085, 3.087, -8.168], [-0.001, 3.074, -8.168], [-0.005, 6.158, -8.147], [-6.159, 4.618, -7.088], [-3.086, 4.626, -7.082], [0.001, 1.535, -7.081], [-3.085, 7.702, -7.076], [-6.158, 7.693, -7.075], [-3.078, 1.547, -7.073], [-0.005, 4.612, -7.073], [-4.622, 4.619, -5.991], [-7.696, 4.618, -5.992], [-4.621, 1.542, -5.988], [-1.545, 4.619, -5.989], [-1.539, 1.541, -5.987], [1.538, 4.616, -5.987], [-4.62, 7.697, -5.986], [-1.54, 3.08, -4.899], [-1.54, 6.158, -4.9], [-7.696, 6.156, -4.899], [1.539, 6.157, -4.899], [-4.619, 3.08, -4.9], [-4.619, 6.157, -4.899], [-7.697, 3.08, -4.899], [0.0, 0.0, -3.81], [0.0, 3.079, -3.81], [-6.157, 3.079, -3.81], [-6.157, 6.157, -3.81], [0.0, 6.157, -3.81], [-3.079, 3.079, -3.81], [-3.079, 6.157, -3.81], [0.0, 1.539, -2.721], [0.0, 4.618, -2.721], [-6.157, 4.618, -2.721], [-6.157, 7.696, -2.721], [-3.079, 1.539, -2.721], [-3.079, 4.618, -2.721], [-3.079, 7.696, -2.721], [-4.618, 7.696, -1.633], [-7.696, 4.618, -1.633], [-4.618, 1.539, -1.633], [-4.618, 4.618, -1.633], [1.539, 4.618, -1.633], [-1.539, 1.539, -1.633], [-1.539, 4.618, -1.633], [-7.696, 3.079, -0.544], [-7.696, 6.157, -0.544], [-4.618, 3.079, -0.544], [-4.618, 6.157, -0.544], [1.539, 6.157, -0.544], [-1.539, 3.079, -0.544], [-1.539, 6.157, -0.544], [-3.079, 6.157, 0.544], [-6.157, 3.079, 0.544], [0.0, 6.157, 0.544], [-3.079, 3.079, 0.544], [-6.157, 6.157, 0.544], [0.0, 0.0, 0.544], [0.0, 3.079, 0.544], [-3.079, 7.696, 1.633], [-6.157, 4.618, 1.633], [-3.079, 1.539, 1.633], [-3.079, 4.618, 1.633], [-6.157, 7.696, 1.633], [0.0, 1.539, 1.633], [0.0, 4.618, 1.633], [-1.539, 4.618, 2.721], [-4.618, 1.539, 2.721], [1.539, 4.618, 2.721], [-1.539, 1.539, 2.721], [-4.618, 4.618, 2.721], [-4.618, 7.696, 2.721], [-7.696, 4.618, 2.721], [-1.539, 6.157, 3.81], [-4.618, 3.079, 3.81], [1.539, 6.157, 3.81], [-1.539, 3.079, 3.81], [-4.618, 6.157, 3.81], [-7.696, 3.079, 3.81], [1.539, 3.079, 3.81], [-0.0, 3.078, 4.898], [-0.0, 6.155, 4.898], [-6.158, 6.156, 4.9], [-0.0, -0.003, 4.899], [-3.078, 3.079, 4.898], [-3.078, 6.157, 4.899], [-6.157, 3.079, 4.9], [-3.079, 1.539, 5.981], [-0.0, 1.539, 5.984], [-3.075, 4.619, 5.989], [-6.155, 4.618, 5.991], [-3.079, 7.696, 5.987], [-6.164, 7.692, 5.991], [-0.001, 4.615, 5.99], [-1.541, 1.535, 7.068], [-4.612, 4.617, 7.079], [-7.699, 4.619, 7.076], [-4.621, 7.696, 7.074], [-1.536, 7.696, 7.071], [1.532, 4.614, 7.085], [-1.537, 4.616, 7.083], [1.533, 6.162, 8.16], [-7.705, 3.079, 8.156], [-4.606, 3.073, 8.159], [-4.616, 6.159, 8.169], [-1.54, 3.063, 8.16], [-1.535, 6.165, 8.168], [1.53, 3.072, 8.182], [-6.155, 3.075, 9.224], [-0.011, 0.006, 9.247], [0.003, 6.171, 9.263], [-3.074, 6.161, 9.255], [-6.155, 6.159, 9.258], [-0.021, 3.057, 9.268], [-3.066, 3.058, 9.259], [-3.068, 7.716, 10.323], [-6.164, 7.721, 10.338], [-0.027, 4.618, 10.311], [-6.156, 4.598, 10.314], [-0.018, 1.508, 10.38], [-3.065, 4.6, 10.32], [-3.06, 1.542, 10.396], [-4.6, 7.75, 11.412], [1.505, 4.571, 11.379], [-7.683, 4.577, 11.42], [-1.55, 7.738, 11.461], [-1.553, 4.658, 11.44], [-4.609, 4.572, 11.386], [-1.53, 1.493, 11.574], [-4.78, 6.138, 13.066], [-1.862, 6.199, 13.161], [-7.624, 6.095, 13.183], [-1.202, 3.216, 13.23], [-7.482, 3.102, 13.25], [0.972, 5.871, 13.308], [-4.47, 3.11, 13.363], [-6.223, 7.981, 14.258], [-2.649, 1.806, 14.559], [-4.35, 4.921, 15.082], [-0.213, 5.118, 15.379], [-7.706, 5.237, 15.506], [-5.701, 2.209, 15.346], [-2.449, 5.976, 16.145], [-0.903, 2.813, 16.197], [-8.095, 2.811, 16.2], [1.599, 4.237, 17.092], [-3.266, 1.299, 16.976], [-5.719, 4.373, 17.039], [-5.082, 6.788, 17.531], [-0.884, 0.59, 17.543], [-2.994, 3.823, 17.548], [-0.074, 3.37, 18.64], [-1.916, 6.514, 18.561], [-7.287, 3.393, 18.667], [-6.559, 5.888, 19.416], [0.726, 5.818, 19.413], [-4.503, 2.791, 19.288], [0.097, 1.33, 20.042], [-1.97, 4.437, 19.932], [-3.967, 7.401, 19.875], [-6.512, 8.05, 20.684], [-2.618, 1.816, 20.618], [-4.592, 4.906, 20.614], [-7.538, 5.34, 21.748], [-0.35, 5.296, 21.74], [-5.598, 2.19, 21.639], [-8.112, 2.952, 22.45], [-1.194, 2.885, 22.304], [-2.994, 5.882, 22.241]]}}], "notes_on_the_results": {"notes": ["the search could add or remove atoms at the chemical potentials given, as if from a reservoir, and the interface energy includes what that gained; had the two crystals been their only source, with pure elements left over, the same cells would give 1.53 J/m², or less if those elements reacted in turn"]}, "run_times": ["structure search with the learned potential PET-MAD, 3 runs (108 to 216 atoms): 501 to 1,526 s each on 16 vCPUs (AMD EPYC).", "r²SCAN relaxation in our DFT code, 2 runs (202 to 216 atoms): 268 to 436 s each on 16 vCPUs (AMD EPYC).", "r²SCAN single point in our DFT code (202 atoms): 2,223 s on 16 vCPUs (Intel Xeon).", "r²SCAN single point in our DFT code (216 atoms): 222 s on 16 vCPUs (AMD EPYC)."]}